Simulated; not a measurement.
{"formula": "Ni3CoS4", "space_group": "P-43m", "property": "relaxed structure and formation energy", "method": {"name": "r²SCAN", "program": "dft", "known_error": "On magnetic metals in our tests, it missed measured formation enthalpies by 0.08 eV per atom and volumes by 2% on average. Its competing phases and elements may have used any of our builds. Put on one zero, their energies agreed within 0.13 meV per atom in nine of ten, but about one magnetic run in fifty ended in another state."}, "notes": ["A learned potential took the relaxation's first steps, and DFT finished it. No distortion of lower symmetry was looked for, except any that an order of spins or orbitals brings, so the crystal may be unstable against one.", "The hull is built from a list of measured and predicted phases of these elements, in the same method. Most of those were relaxed by a learned potential and then loosely by DFT, which in a few left the potential's cell as it was.", "In our tests the cohesive energies of 22 transition metals missed by 0.4 eV per atom on average, and a compound carries its elements' errors in proportion.", "The states at the Fermi level are averaged over about 0.1 eV.", "Our list of phases has no other structure of this formula, so none was compared.", "Without a U, r²SCAN can turn an insulating sulfide or selenide with moments into a metal, as r²SCAN did GaV₄S₈ in our tests, though most such metals had no gap in HSE06 either.", "r²SCAN can give a metal moments that are too large, or that the real one lacks, and can choose the wrong order."], "structure": {"cell": {"a": 5.086}, "sites": [["Ni", "3c", 0, 0.5, 0.5], ["Co", "1b", 0.5, 0.5, 0.5], ["S", "4e", 0.2523, 0.2523, 0.2523]], "relaxed_in": "r²SCAN", "before_relaxation": {"source": "a calculated one from the Alexandria database", "space_group": "P-43m", "cell": {"a": 5.131}, "sites": [["Ni", "3c", 0, 0.5, 0.5], ["Co", "1b", 0.5, 0.5, 0.5], ["S", "4e", 0.2535, 0.2535, 0.2535]]}}, "values": {"formation_energy_eV_per_atom": -0.412, "energy_above_hull_meV_per_atom": 80, "cohesive_energy_eV_per_atom": 4.23, "band_gap_eV": 0.0, "states_at_fermi_level_per_eV_per_atom": 0.62, "unenhanced_sommerfeld_coefficient_mJ_per_K2_per_mol_of_atoms": 1.45, "density_g_per_cm3": 4.59, "volume_Å3_per_atom": 16.44, "magnetic_order": "ferromagnetic", "kind_of_order_is_decided_in_this_method": true, "net_moment_μB_per_formula_unit": 1.51, "dimensions_of_bonding": 3, "is_polar": false, "nearest_neighbours_Å": {"Co–S": 2.18, "Ni–S": 2.2}, "neighbours": {"Ni": "4 S at 2.20 Å and 2 Co at 2.54 Å [NiS₄ tetrahedron]", "Co": "4 S at 2.18 Å and 6 Ni at 2.54 Å [CoS₄ tetrahedron]", "S": "1 Co at 2.18 Å and 3 Ni at 2.20 Å"}, "shortest_distances_of_other_pairs_Å": {"Ni–Ni": 3.6}, "lowest_mixture_of_other_formulas": [{"formula": "Ni3Co3S8", "space_group": "R-3m", "share_of_atoms": 0.583, "formation_energy_eV_per_atom": -0.536, "structure_is_from": "Alexandria"}, {"formula": "Ni3S2", "space_group": "R32", "share_of_atoms": 0.417, "formation_energy_eV_per_atom": -0.432, "structure_is_from": "the Materials Project"}], "energy_above_that_mixture_meV_per_atom": 80}, "notes_on_the_results": {"notes": ["Through its 4 S, Ni shares edges with 2 Co, and corners with 8 Ni (Ni–S–Ni 110°). Through its 4 S, Co shares edges with 6 Ni.", "The formation energy is relative to ferromagnetic fcc Ni, ferromagnetic fcc Co (lower in r²SCAN than its usual form) and orthorhombic S₈."]}, "run_times": {"relaxation_and_ground_state": ["The learned potential PET-OMat, first guess at the structure, which DFT may not use (8 atoms): 10 s on 4 vCPUs (AMD EPYC).", "r²SCAN single point, 23 runs (8 atoms): from 9 s (5×5×5 k-mesh, spin-polarised) to 55 s (500 k-points, spin-polarised, light settings) on 4 vCPUs (AMD EPYC), summing to 7.5 min.", "r²SCAN single point, 9 runs (spin-polarised): from 13 s (16 atoms, 6×6×6 k-mesh, light settings) to 88 s (32 atoms, 256 k-points) on 16 vCPUs (AMD EPYC), summing to 4.5 min.", "r²SCAN relaxation, 2 runs (spin-polarised): 6 s (8 atoms, 500 k-points, 4 steps) and 32 s (16 atoms, 144 k-points, 5 steps) on 16 vCPUs (AMD EPYC).", "r²SCAN single point (8 atoms, 432 k-points, spin-polarised, light settings): 2.5 min on 4 vCPUs (AMD EPYC).", "r²SCAN single point with band energies (8 atoms, 1,024 k-points, bands at 78 k-points, spin-polarised): 15 s on 16 vCPUs (AMD EPYC).", "Together these used 2.1 vCPU-hours."]}}